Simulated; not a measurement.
{"material": "amorphous Hf₈₀Si₁₅Al₅ oxide", "family": "amorphous high-κ oxides", "design": {"base": "Hf", "second": "Al", "second_percent": 5, "third": "Si", "third_percent": 15, "fourth": null, "fourth_percent": 0, "nitrogen": 0}, "nominal_atomic_percent": {"Al": 1.68, "Hf": 26.89, "O": 66.39, "Si": 5.04}, "method": "One cell of this glass, which learned potentials quenched from the melt and DFT then relaxed. One cell's values scatter about the glass's. Springs kept the hot anions from pairing. So fast a quench leaves more disorder than a real glass has, and the composition may really crystallise or unmix. VASP then calculated the cells in r²SCAN+rVV10 at one k-point, without spin. A cell counts as relaxed if no force is over 0.15 eV/Å. A learned potential proposes how the ions follow a strain or a field, and directions in which it slides are pinned. That can leave one cell's modulus a fifth too high. The moduli are Voigt's averages, an upper bound. Neighbours are counted within 1.32 times the cation's usual distance to its three nearest anions, and their means are over the cations. The mean bond length averages each kind of bond's median. The formation energy is from the elements' crystals and molecules, whose runs had their own cutoff and k-meshes, with no correction. The electrons' responses are plain r²SCAN's. The spectrum is of independent electrons on a finer mesh, with the empty bands raised by HSE06's shift. Tauc's line is fitted where α is 30,000 to 200,000 per cm, and no gap is given where it ends well below the cells' lowest transitions. The index is at 633 nm, from ε∞ in a finite field, with that spectrum's dispersion.", "check_against_measurements": {"summary": "Against measurements on dense films and bulk glasses of oxides and oxynitrides, this method's mean error, and its root-mean-square error in a change, were: density 1% low and 5% (45 cases); Young's modulus 18% low and 21% (29 cases); index 1% high and 3% (34 cases); dielectric constant κ 3% low and 37% (76 cases); Tauc gap 13% low and 23% (31 cases, and 1 with no value). Over amorphous materials of all sorts, they were 1% high and 2% for 50 bond lengths, and 1% high and 13% for 53 coordination numbers. No formation energy or thermal conductivity was compared.", "properties": {"density": {"bar": "met", "least_change_taken_as_resolved": "12%"}, "Young's modulus": {"bar": "missed, with an error in a change of 21% (23% among films), against a bar of 11% and 64% for predicting no change", "least_change_taken_as_resolved": "26%"}, "refractive index": {"bar": "missed, with an error in a change of 4.1% among films, against a bar of 3.5% and 19% for predicting no change", "least_change_taken_as_resolved": "7%"}, "dielectric constant κ": {"bar": "missed, with an error in a change of 37% (45% among films), against a bar of 15% and 90% for predicting no change", "least_change_taken_as_resolved": "57%"}, "Tauc gap": {"bar": "missed, with an error in a change of 23%, against a bar of 9% and 39% for predicting no change", "least_change_taken_as_resolved": "26%"}, "mean bond length": {"bar": "missed, with an error in a change of 2.7% among films, against a bar of 2% and 22% for predicting no change", "least_change_taken_as_resolved": "4%"}, "mean coordination number": {"bar": "missed, with an error in a change of 13% (15% among films), against a bar of 10% and 69% for predicting no change", "least_change_taken_as_resolved": "17%"}}}, "atoms_in_the_cell": {"Hf": 28, "O": 68, "Si": 6}, "density_g_per_cm3": 8.106, "youngs_modulus_gpa": 132.006, "mean_coordination": 5.706, "mean_bond_length_angstrom": 2.033, "formation_energy_ev_per_atom": -3.586, "bulk_modulus_gpa": 118.402, "shear_modulus_gpa": 50.223, "failures": [], "structure_from_the_learned_potential": {"cubic_cell_side_angstrom": 10.883, "positions_angstrom": {"Hf": [[1.304, 2.856, 5.255], [0.184, 8.482, 5.184], [7.085, 1.803, 1.752], [4.669, 6.308, 2.314], [2.525, 9.441, 7.601], [1.759, 0.248, 2.884], [6.055, 1.483, 5.472], [7.763, 5.535, 1.055], [1.342, 9.801, 10.495], [3.187, 1.626, 7.981], [9.568, 0.56, 4.231], [4.022, 2.572, 2.51], [8.925, 2.128, 7.022], [4.565, 9.096, 4.52], [4.607, 0.382, 0.217], [2.908, 6.376, 5.611], [8.898, 5.837, 6.848], [9.463, 9.316, 7.834], [7.843, 8.167, 4.368], [6.807, 9.033, 1.207], [7.676, 4.441, 3.932], [9.277, 0.581, 10.221], [2.24, 4.711, 8.742], [0.205, 5.725, 3.837], [10.108, 3.141, 2.115], [4.15, 8.134, 10.266], [9.912, 8.777, 1.723], [6.205, 8.401, 7.693]], "O": [[3.138, 6.976, 0.958], [9.043, 2.706, 9.048], [0.971, 3.04, 1.106], [6.292, 8.268, 5.747], [2.631, 2.587, 9.8], [8.583, 9.942, 0.577], [4.209, 4.678, 9.134], [4.406, 9.046, 8.29], [5.187, 10.684, 5.592], [7.079, 10.118, 8.172], [9.26, 5.065, 2.761], [2.556, 1.985, 3.946], [6.247, 8.705, 3.196], [0.455, 10.239, 4.331], [8.843, 3.956, 6.142], [10.543, 1.683, 5.826], [1.493, 7.282, 4.329], [10.871, 1.417, 2.988], [5.518, 6.907, 8.948], [9.102, 9.161, 5.717], [2.614, 0.361, 6.633], [6.046, 10.878, 1.64], [8.998, 1.803, 0.96], [8.202, 7.654, 7.826], [5.681, 9.504, 10.465], [7.895, 6.217, 5.042], [3.237, 9.963, 3.425], [0.557, 7.825, 0.668], [6.902, 1.764, 7.534], [6.631, 5.909, 2.848], [8.697, 9.886, 3.168], [1.991, 3.147, 7.211], [4.161, 7.092, 4.003], [10.438, 6.486, 5.866], [5.63, 7.335, 0.806], [3.978, 4.495, 2.393], [9.354, 0.403, 8.106], [5.235, 2.255, 0.882], [7.222, 0.998, 10.142], [9.575, 5.296, 8.642], [9.908, 7.675, 3.521], [4.927, 0.899, 9.031], [0.589, 10.145, 1.525], [6.411, 4.685, 7.736], [10.32, 9.56, 9.667], [8.453, 2.317, 3.41], [1.036, 5.702, 2.064], [0.437, 3.565, 9.487], [3.218, 8.445, 5.97], [5.65, 1.891, 3.498], [6.692, 5.047, 10.344], [8.339, 7.503, 1.25], [7.145, 3.795, 1.944], [8.004, 0.96, 5.516], [1.581, 5.673, 10.308], [2.179, 6.144, 7.447], [4.658, 2.652, 6.733], [4.495, 5.313, 6.113], [3.017, 1.118, 1.452], [1.848, 4.803, 4.919], [0.481, 9.012, 7.136], [6.358, 3.666, 5.292], [10.829, 3.702, 3.997], [2.224, 8.335, 9.39], [3.299, 9.683, 0.428], [0.416, 1.039, 10.388], [2.369, 0.028, 9.094], [9.396, 4.432, 0.284]], "Si": [[6.533, 0.713, 8.713], [9.744, 4.054, 9.619], [5.701, 5.288, 9.111], [1.55, 6.522, 0.776], [1.18, 2.472, 10.514], [5.415, 4.117, 6.539]]}}, "structure_relaxed_by_dft": {"cubic_cell_side_angstrom": 10.861, "positions_angstrom": {"Hf": [[1.293, 2.844, 5.236], [0.18, 8.463, 5.179], [7.072, 1.803, 1.724], [4.67, 6.302, 2.317], [2.51, 9.41, 7.589], [1.752, 0.256, 2.876], [6.034, 1.48, 5.457], [7.757, 5.528, 1.067], [1.345, 9.778, 10.484], [3.171, 1.617, 7.952], [9.542, 0.562, 4.227], [4.01, 2.565, 2.488], [8.912, 2.12, 7.01], [4.555, 9.077, 4.513], [4.583, 0.383, 0.196], [2.894, 6.366, 5.589], [8.86, 5.823, 6.837], [9.44, 9.291, 7.831], [7.816, 8.144, 4.357], [6.789, 9.025, 1.198], [7.675, 4.416, 3.933], [9.273, 0.587, 10.202], [2.237, 4.709, 8.71], [0.182, 5.713, 3.841], [10.106, 3.144, 2.106], [4.139, 8.106, 10.241], [9.89, 8.769, 1.728], [6.197, 8.393, 7.683]], "O": [[3.132, 6.948, 0.97], [9.034, 2.701, 9.032], [1.005, 3.028, 1.119], [6.277, 8.246, 5.736], [2.654, 2.572, 9.776], [8.563, 9.948, 0.588], [4.211, 4.668, 9.104], [4.389, 9.014, 8.271], [5.171, 10.655, 5.609], [7.082, 10.104, 8.165], [9.235, 5.062, 2.752], [2.556, 1.987, 3.926], [6.221, 8.695, 3.187], [0.451, 10.213, 4.305], [8.81, 3.942, 6.109], [10.52, 1.67, 5.813], [1.481, 7.267, 4.31], [10.858, 1.427, 2.995], [5.525, 6.891, 8.933], [9.08, 9.15, 5.708], [2.573, 0.355, 6.61], [6.019, 0.002, 1.624], [8.998, 1.818, 0.951], [8.176, 7.628, 7.81], [5.673, 9.488, 10.426], [7.871, 6.197, 5.038], [3.233, 9.943, 3.408], [0.57, 7.814, 0.694], [6.897, 1.77, 7.517], [6.633, 5.912, 2.846], [8.666, 9.869, 3.163], [1.974, 3.145, 7.189], [4.156, 7.073, 4.011], [10.406, 6.467, 5.853], [5.621, 7.32, 0.8], [3.984, 4.491, 2.416], [9.346, 0.401, 8.087], [5.217, 2.252, 0.862], [7.21, 1.014, 10.13], [9.575, 5.288, 8.617], [9.874, 7.659, 3.525], [4.918, 0.888, 8.992], [0.574, 10.143, 1.519], [6.424, 4.69, 7.707], [10.291, 9.536, 9.664], [8.436, 2.308, 3.387], [1.009, 5.661, 2.059], [0.453, 3.554, 9.478], [3.19, 8.436, 5.947], [5.632, 1.876, 3.48], [6.7, 5.02, 10.323], [8.322, 7.502, 1.251], [7.119, 3.792, 1.941], [7.98, 0.966, 5.498], [1.586, 5.667, 10.281], [2.177, 6.161, 7.437], [4.647, 2.643, 6.728], [4.478, 5.304, 6.113], [3.0, 1.107, 1.427], [1.824, 4.79, 4.919], [0.47, 8.984, 7.13], [6.332, 3.653, 5.268], [10.776, 3.694, 4.007], [2.21, 8.31, 9.375], [3.296, 9.645, 0.432], [0.43, 1.038, 10.362], [2.381, 0.024, 9.083], [9.395, 4.429, 0.289]], "Si": [[6.525, 0.722, 8.697], [9.739, 4.05, 9.602], [5.709, 5.271, 9.095], [1.544, 6.495, 0.786], [1.209, 2.464, 10.502], [5.407, 4.108, 6.527]]}}, "run_times": ["melt and quench on the learned potential PET-MAD-S 1.6 (with VASP's single points, to correct its pressure), 6 runs (101 to 102 atoms): 6,762 to 8,358 s each on 4 vCPUs (AMD EPYC).", "r²SCAN+rVV10 relaxation in VASP, 6 runs (101 to 102 atoms): 305 to 486 s each on 16 vCPUs (AMD EPYC, Intel Xeon).", "r²SCAN response to a field in VASP, 4 runs (101 atoms): 855 to 2,008 s each on 16 vCPUs (AMD EPYC, Intel Xeon).", "r²SCAN+rVV10 force constants in VASP, 4 runs (101 atoms): 581 to 911 s each on 16 vCPUs (AMD EPYC).", "r²SCAN+rVV10 elastic constants in VASP, 6 runs (101 to 102 atoms): 770 to 1,486 s each on 16 vCPUs (AMD EPYC, Intel Xeon).", "HSE06 levels in VASP, 4 runs (101 atoms): 172 to 290 s each on 16 vCPUs (AMD EPYC, Intel Xeon).", "r²SCAN optical spectrum in VASP, 4 runs (101 atoms): 489 to 1,071 s each on 16 vCPUs (AMD EPYC, Intel Xeon)."]}